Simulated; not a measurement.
{"subject": "Diffusion of one Cu adatom on Ir(111) under 3% of biaxial tension", "series": ["Adatoms on Ir(111) under 3% of biaxial tension, in which the adatom changes", "Cu adatoms on Ir(111), under strain, in which the biaxial strain changes"], "substrate": "The cell has Ir₆₄ and one adatom, in 11.17 × 11.17 Å at 60°, and is 22.1 Å high. It was cut from the fcc crystal (a = 3.834 Å in r²SCAN+rVV10), with close-packed rows along x, and its lowest 32 atoms are held. The clean slab was relaxed in each semilocal method, also from one random shake, which found nothing lower by over 0.02 eV. No other reconstruction was tried, whatever the real face does.", "method": {"r²SCAN+rVV10": "Plane-wave PAW in the DFT code, with a cutoff of 570 eV (the middle of a smooth one), 3 × 3 k-points centred on Γ, Gaussian smearing of 0.15 eV extrapolated to zero, and a dipole correction. Sites and saddles were run without spin, unless a test of each found a lower magnetic state. Each site and saddle is converged to 0.03 eV/Å on DFT's own forces, and each saddle's DFT curvature along its path is negative or nearly zero, unless a doubt says otherwise. Forces had an SCF tolerance of 1e-6 eV an atom, which is looser than the default. Each energy had the default, and the program's search for lower electronic states.", "PBEsol": "Converged in the same way at its own lattice constant (-0.1%), with a cutoff of 420 eV. Its points began at r²SCAN+rVV10's, and it had no search of its own for other sites or paths.", "RPBE": "Converged in the same way at its own lattice constant (+1.4%), with a cutoff of 420 eV. Its points began at r²SCAN+rVV10's, and it had no search of its own for other sites or paths.", "search": "The learned potential PET-MAD-S v1.6.0, corrected to this case's 9 r²SCAN+rVV10 points, proposed the structures. From 6 unlike places it found 2 sites and traced 1 path between sites, and 4 exchanges with one surface atom, of which DFT followed the lowest if it came within about 0.6 eV of the hops. Every energy here is DFT's, but which sites a saddle joins, and the stability of each point in other directions, rest on that corrected potential. An exchange that DFT didn't follow can still end far below the adatom's lowest site.", "left_out": "The energies have no zero-point or thermal part, and no spin–orbit coupling. The cell is neutral, and the surface has no defects but those named."}, "known_errors": ["No measurement on a strained, capped, alloyed or partly covered metal was compared. Against 87 measured barriers on flat faces, mostly of metals, r²SCAN+rVV10's median error is 26% (0.08 eV), more often too high than too low, which misses our mark of 20%. Between cases that share an adatom or a substrate and differ by over 0.1 eV, it has the right order in 169 of 186 pairs, with a mean error of 47% of the mean difference. The measurements have errors too, and those of different laboratories sometimes differ severalfold. On the 67 that all three have, the median errors are 25% in r²SCAN+rVV10, 26% in PBEsol and 19% in RPBE.", "Against 26 measured adsorption energies of metal atoms, nearly all on metals, r²SCAN+rVV10's median error is 26% (0.53 eV; always guessing the measured median gives 15%), and it binds too strongly in 21. That misses our mark of 10%.", "A harder search from other starts, begun on another potential, was made for 24 random cases of this sort. It changed none of 31 barriers by over 0.03 eV, and 2 more had a value in only one of the searches. Rearranged structures are only met by chance, and it met one over 0.1 eV below the usual search's lowest in 1 of those cases. In one its lowest site was 1.6 eV (20%) higher.", "In 15 random cases on flat metals, two more layers with a finer k-mesh and more vacuum changed barriers by a mean of 0.01 eV (2% of their mean size) and at most 0.03 eV, and adsorption energies by a mean of 0.04 eV (1% or less of their mean size) and at most 0.14 eV. In 1 case the larger cell gave no barrier. In one more the two cells' lowest sites were unlike structures, 2.8 eV apart.", "In 11 random cases on flat metals, a wider cell changed barriers by a mean of 0.01 eV (3% of their mean size) and at most 0.07 eV, and adsorption energies by a mean of 0.04 eV (1% of their mean size) and at most 0.11 eV. In one more the two cells' lowest sites were unlike structures, 1.1 eV apart."], "meanings": "An adsorption energy is from the clean slab and the free atom, and is negative where the atom binds. A barrier for hopping is the highest saddle on the lowest route that was found from the adatom's lowest site to a copy of it, less that site's energy. A structure counts as rearranged, and not as a site, if an atom of the slab has left its place, or if the adatom lies over 2 Å below where it would touch the slab from above (by covalent radii).", "doubts": ["Some of these results are doubtful; see the notes after them."], "energies_eV": {"barrier for hopping, in the easiest direction": {"r²SCAN+rVV10": 0.166, "PBEsol": 0.168, "RPBE": 0.135}, "adsorption energy": {"r²SCAN+rVV10": -3.778, "PBEsol": -3.703, "RPBE": -2.863}}, "agreement_between_methods": ["The barrier for hopping spans 0.033 eV among these 3 methods, or 21% of their mean size.", "The adsorption energy spans 0.915 eV among these 3 methods, or 27% of their mean size.", "They agree on the sign of each energy that more than one of them gives."], "rates_per_second": {"about": "At 25, 100, 250 and 400 °C, for crossing one copy of that saddle from the site that its barrier counts from, by transition-state theory with no tunnelling or recrossing. Every method takes r²SCAN+rVV10's prefactors, which treat the adatom alone, on a held slab, as a quantum harmonic oscillator. The prefactors haven't been checked against measurements, and an error of 0.1 eV in a barrier changes a rate 49-fold at 25 °C and 5.6-fold at 400 °C.", "hopping, in the easiest direction": {"prefactor": "2.4e12, 2.4e12, 2.4e12, 2.4e12 (from vibrations of 3.2, 3.2 and 5.9 THz at the site, and 4.2 and 6.1 THz across the saddle)", "note": "The barrier is under 3 kT from 250 °C in RPBE, and from 400 °C in r²SCAN+rVV10 and PBEsol. The motion is then no longer by separate hops, and the rate is only a scale.", "r²SCAN+rVV10": "3.8e9, 1.4e10, 6.1e10, 1.4e11", "PBEsol": "3.5e9, 1.3e10, 5.8e10, 1.3e11", "RPBE": "1.3e10, 3.6e10, 1.2e11, 2.4e11", "fastest_over_slowest": "3.6, 2.8, 2.1, 1.8"}}, "routes_in_r²SCAN+rVV10": {"barrier for hopping, in the easiest direction": "Routes of this height span the whole plane. On the corrected potential one of them has 2 moves, of 1.6 and 1.6 Å, and advances by (1.4, 2.4) Å."}, "sites_and_saddles_in_r²SCAN+rVV10": {"lowest site": {"place": "an hcp hollow (above an atom of the second layer)", "nearest_neighbours_A": "3 Ir at 2.48", "height_over_the_clean_slab's_outermost_atom_A": 1.81, "most_displaced_atom_of_the_slab": "Ir, by 0.10 Å", "adatom's_Bader_charge_e": 0.27, "adatom's_Hirshfeld_moment_muB": 0.0, "change_in_the_work_function_eV": -0.43, "atoms_around_the_adatom_A": "Cu 0.00 0.00 0.00; Ir 1.48 0.86 -1.79; Ir 0.00 -1.71 -1.79; Ir -1.49 0.86 -1.79; Ir 2.80 -1.62 -1.81; Ir 0.00 3.23 -1.81; Ir -2.80 -1.62 -1.81; Ir 0.00 0.00 -3.92"}, "saddle of the hop": {"energy_over_the_lowest_site_eV": 0.166, "place": "a bridge", "nearest_neighbours_A": "2 Ir at 2.41", "height_over_the_clean_slab's_outermost_atom_A": 1.88, "most_displaced_atom_of_the_slab": "Ir, by 0.12 Å", "adatom's_Bader_charge_e": 0.28, "adatom's_Hirshfeld_moment_muB": 0.0, "change_in_the_work_function_eV": -0.48, "adatom's_rough_share_of_the_motion_along_the_path": 0.98, "atoms_around_the_adatom_A": "Cu 0.00 0.00 0.00; Ir 1.51 0.01 -1.88; Ir -1.51 0.01 -1.88; Ir 0.00 2.41 -1.86; Ir 0.00 -2.42 -1.85; Ir 0.00 -0.80 -4.00; Ir -2.80 2.43 -1.88; Ir 2.80 2.43 -1.88; Ir 2.80 -2.43 -1.88; Ir -2.80 -2.43 -1.88"}, "other site 1": {"energy_over_the_lowest_site_eV": 0.003, "place": "an fcc hollow (above no atom of the second layer)", "nearest_neighbours_A": "3 Ir at 2.49", "height_over_the_clean_slab's_outermost_atom_A": 1.85, "most_displaced_atom_of_the_slab": "Ir, by 0.07 Å", "adatom's_Bader_charge_e": 0.27, "adatom's_Hirshfeld_moment_muB": 0.0, "change_in_the_work_function_eV": -0.47, "atoms_around_the_adatom_A": "Cu 0.00 0.00 0.00; Ir 1.46 -0.84 -1.83; Ir -1.46 -0.84 -1.83; Ir 0.00 1.68 -1.83; Ir -2.80 1.62 -1.85; Ir 0.00 -3.24 -1.85; Ir 2.80 1.62 -1.85"}}, "clean_surface": {"work_function_eV": {"r²SCAN+rVV10": 5.58, "PBEsol": 5.58, "RPBE": 5.31}, "top_layer's_d_band_centre_from_the_Fermi_level_eV": {"r²SCAN+rVV10": {"Ir": -2.11}}}, "free_atom": {"moment_muB": {"r²SCAN+rVV10": 1.0, "PBEsol": 1.0, "RPBE": 1.0}}, "notes_on_the_results": {"doubts": ["For the lowest site, saddle of the hop, other site 1 and clean slab, the program warned in r²SCAN+rVV10 that it couldn't rule out a lower magnetic state."]}, "run_times": ["r²SCAN+rVV10 relaxation of a bulk metal in the DFT code (1 atoms): 12 s on 8 vCPUs (AMD EPYC).", "r²SCAN+rVV10 relaxation of a clean slab (64 atoms): 1,536 s on 16 vCPUs (AMD EPYC).", "search for sites and paths on the learned potential PET-MAD-S v1.6.0 (65 atoms): 154 s on 8 vCPUs (AMD EPYC).", "r²SCAN+rVV10 single points that steer the search in the DFT code (65 atoms): 345 s on 16 vCPUs (Intel Xeon).", "search for sites and paths on the learned potential PET-MAD-S v1.6.0, corrected to the DFT points so far, 2 runs (65 atoms): 124 to 193 s each on 8 vCPUs (AMD EPYC, Intel Xeon).", "r²SCAN+rVV10 points that settle a minimum, and its search for lower states, in the DFT code, 2 runs (65 atoms): 1,629 to 4,458 s each on 16 vCPUs (AMD EPYC, Intel Xeon).", "r²SCAN+rVV10 points that settle a saddle, and its search for lower states, in the DFT code (65 atoms): 3,665 s on 16 vCPUs (AMD EPYC 9755).", "r²SCAN+rVV10 single point of a clean slab, with the search for lower states, in the DFT code (64 atoms): 1,918 s on 16 vCPUs (AMD EPYC).", "r²SCAN+rVV10 states of a free atom in the DFT code (1 atoms): 40 s on 8 vCPUs (AMD EPYC).", "r²SCAN+rVV10 single points for the adatom's vibrations in the DFT code, 2 runs (65 atoms): 311 to 332 s each on 16 vCPUs (AMD EPYC).", "PBEsol relaxation of a bulk metal in the DFT code (1 atoms): 8 s on 8 vCPUs (AMD EPYC).", "PBEsol relaxation of a clean slab, 2 runs (64 atoms): 31 to 335 s each on 16 vCPUs (AMD EPYC).", "PBEsol single point of a clean slab, with the search for lower states, in the DFT code (64 atoms): 379 s on 16 vCPUs (AMD EPYC).", "PBEsol states of a free atom in the DFT code (1 atoms): 11 s on 8 vCPUs (AMD EPYC).", "PBEsol points that settle a saddle, and its search for lower states, in the DFT code (65 atoms): 499 s on 16 vCPUs (Intel Xeon).", "PBEsol points that settle a minimum, and its search for lower states, in the DFT code, 2 runs (65 atoms): 197 to 728 s each on 16 vCPUs (AMD EPYC, Intel Xeon).", "RPBE relaxation of a bulk metal in the DFT code (1 atoms): 9 s on 8 vCPUs (AMD EPYC).", "RPBE relaxation of a clean slab, 2 runs (64 atoms): 33 to 1,202 s each on 16 vCPUs (AMD EPYC, Intel Xeon).", "RPBE single point of a clean slab, with the search for lower states, in the DFT code (64 atoms): 307 s on 16 vCPUs (AMD EPYC).", "RPBE states of a free atom in the DFT code (1 atoms): 11 s on 8 vCPUs (AMD EPYC).", "RPBE points that settle a saddle, and its search for lower states, in the DFT code (65 atoms): 412 s on 16 vCPUs (Intel Xeon 6975P-C).", "RPBE points that settle a minimum, and its search for lower states, in the DFT code, 2 runs (65 atoms): 375 to 633 s each on 16 vCPUs (Intel Xeon, Intel Xeon 6975P-C)."]}